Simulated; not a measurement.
{"formula": "MnRhGa", "space_group": "P6_3/mmc", "property": "relaxed structure and formation energy", "method": {"name": "r²SCAN", "program": "dft", "known_error": "On magnetic metals in our tests, it missed measured formation enthalpies by 0.08 eV per atom and volumes by 2% on average. Its competing phases and elements may have used any of our builds. Put on one zero, their energies agreed within 0.13 meV per atom in nine of ten, but about one magnetic run in fifty ended in another state."}, "notes": ["A learned potential took the relaxation's first steps, and DFT finished it. No distortion of lower symmetry was looked for, except any that an order of spins or orbitals brings, so the crystal may be unstable against one.", "The hull is built from a list of measured and predicted phases of these elements, in the same method. Most of those were relaxed by a learned potential and then loosely by DFT, which in a few left the potential's cell as it was.", "In our tests the cohesive energies of 22 transition metals missed by 0.4 eV per atom on average, and a compound carries its elements' errors in proportion.", "The states at the Fermi level are averaged over about 0.1 eV.", "The formation energy is relative to antiferromagnetic δ-Mn (lower in r²SCAN than its usual form), fcc Rh and α-Ga.", "Our list of phases has no other structure of this formula, so none was compared.", "r²SCAN can give a metal moments that are too large, or that the real one lacks, and can choose the wrong order.", "r²SCAN's large moments on Mn made several metals' volumes over 5% too large in our tests."], "caution": "Some of these results are doubtful; see the notes after them.", "values": {"formation_energy_eV_per_atom": -0.544, "energy_above_hull_meV_per_atom": 8, "cohesive_energy_eV_per_atom": 4.38, "band_gap_eV": 0.0, "states_at_fermi_level_per_eV_per_atom": 0.39, "unenhanced_sommerfeld_coefficient_mJ_per_K2_per_mol_of_atoms": 0.91, "density_g_per_cm3": 8.88, "volume_Å3_per_atom": 14.18, "magnetic_order": "ferromagnetic", "kind_of_order_is_decided_in_this_method": false, "net_moment_μB_per_formula_unit": 3.87, "dimensions_of_bonding": 3, "is_polar": false, "nearest_neighbours_Å": {"Rh–Ga": 2.47, "Mn–Mn": 2.67}, "neighbours": {"Mn": "2 Mn at 2.67 Å, 6 Rh at 2.81 Å and 6 Ga at 2.81 Å", "Rh": "5 Ga (3 at 2.47 and 2 at 2.67 Å) and 6 Mn at 2.81 Å", "Ga": "5 Rh (3 at 2.47 and 2 at 2.67 Å) and 6 Mn at 2.81 Å"}, "shortest_distances_of_other_pairs_Å": {"Rh–Rh": 3.64, "Ga–Ga": 3.64}, "lowest_mixture_of_other_formulas": [{"formula": "MnRh4Ga3", "space_group": "R-3m", "share_of_atoms": 0.667, "formation_energy_eV_per_atom": -0.741, "structure_is_by_analogy": true}, {"formula": "Mn3Ga", "space_group": "I4/mmm", "share_of_atoms": 0.333, "formation_energy_eV_per_atom": -0.172, "structure_is_from": "the Materials Project"}], "energy_above_that_mixture_meV_per_atom": 8}, "structure": {"cell": {"a": 4.286, "c": 5.347}, "sites": [["Mn", "2a", 0, 0, 0], ["Rh", "2c", "1/3", "2/3", 0.25], ["Ga", "2d", "1/3", "2/3", 0.75]], "relaxed_in": "r²SCAN", "before_relaxation": {"source": "a calculated one from the Alexandria database", "space_group": "P6_3/mmc", "cell": {"a": 4.322, "c": 5.243}, "sites": [["Mn", "2a", 0, 0, 0], ["Rh", "2c", "1/3", "2/3", 0.25], ["Ga", "2d", "1/3", "2/3", 0.75]]}}, "notes_on_the_results": {"notes": ["The magnetic order is undecided, since the lowest states are too close to rank with confidence."]}, "run_times": {"relaxation_and_ground_state": ["The learned potential PET-OMat, first guess at the structure, which DFT may not use (6 atoms): 12 s on 4 vCPUs (Intel Xeon).", "r²SCAN single point, 9 runs (spin-polarised): from 8 s (6 atoms, 135 k-points) to 29 s (12 atoms, 324 k-points, light settings) on 4 vCPUs (AMD EPYC), summing to 2.3 min.", "r²SCAN single point, 6 runs (spin-polarised): from 12 s (12 atoms, 400 k-points, light settings) to 42 s (24 atoms, 288 k-points, light settings) on 16 vCPUs (AMD EPYC), summing to 2.2 min.", "r²SCAN relaxation, 4 runs (spin-polarised): from 8 s (6 atoms, 567 k-points, 5 steps) to 25 s (12 atoms, 720 k-points, 4 steps) on 16 vCPUs (AMD EPYC), summing to 75 s.", "r²SCAN single point with band energies (6 atoms, 1,440 k-points, bands at 201 k-points, spin-polarised): 12 s on 16 vCPUs (AMD EPYC).", "Together these used 69 vCPU-minutes."]}}